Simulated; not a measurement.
{"formula": "CaCo5As3", "space_group": "Cmcm", "property": "relaxed structure and formation energy", "method": {"name": "r²SCAN", "program": "dft", "known_error": "On magnetic metals in our tests, it missed measured formation enthalpies by 0.08 eV per atom and volumes by 2% on average. Its competing phases and elements may have used any of our builds. Put on one zero, their energies agreed within 0.13 meV per atom in nine of ten, but about one magnetic run in fifty ended in another state."}, "notes": ["A learned potential took the relaxation's first steps, and DFT finished it. No distortion of lower symmetry was looked for, except any that an order of spins or orbitals brings, so the crystal may be unstable against one.", "The hull is built from a list of measured and predicted phases of these elements, in the same method. Most of those were relaxed by a learned potential and then loosely by DFT, which in a few left the potential's cell as it was.", "In our tests the cohesive energies of 22 transition metals missed by 0.4 eV per atom on average, and a compound carries its elements' errors in proportion.", "The states at the Fermi level are averaged over about 0.1 eV.", "A label such as Co1 counts that element's sites, in the structure's order.", "Our list of phases has no other structure of this formula, so none was compared.", "r²SCAN puts the magnetic metals Cr, Fe and Co too low in energy beside many of their compounds, so one that has been made can seem unstable, most of all where that element is among its competing phases. In our tests, the formation energies of CoSb, Co₂P, Zr₂Co, HfCo₂, FeGe, FeSi and Cr₃Si lay about 0.1 to 0.2 eV per atom above measured ones, but those of Pt's alloys with Cr or Fe (CrPt₃, FePt, FePt₃ and Fe₃Pt) lay about as far below.", "r²SCAN can give a metal moments that are too large, or that the real one lacks, and can choose the wrong order."], "values": {"formation_energy_eV_per_atom": -0.31, "energy_above_hull_meV_per_atom": 69, "cohesive_energy_eV_per_atom": 4.12, "band_gap_eV": 0.0, "states_at_fermi_level_per_eV_per_atom": 0.36, "unenhanced_sommerfeld_coefficient_mJ_per_K2_per_mol_of_atoms": 0.85, "density_g_per_cm3": 7.21, "volume_Å3_per_atom": 14.31, "magnetic_order": "antiferromagnetic", "kind_of_order_is_decided_in_this_method": true, "net_moment_μB_per_formula_unit": 0.0, "dimensions_of_bonding": 3, "is_polar": false, "nearest_neighbours_Å": {"Co–As": 2.25, "Co–Co": 2.34, "Ca–As": 3.07}, "neighbours": {"Ca": "7 As (4 at 3.07, 2 at 3.20 and 1 at 3.39 Å) and 8 Co (4 at 3.33 and 4 at 3.34 Å)", "Co1": "4 As at 2.41 Å and 6 Co (2 at 2.43 and 4 at 2.59 Å) [2 more As at 3.23 Å]", "Co2": "4 As (1 at 2.25, 1 at 2.32 and 2 at 2.40 Å) and 5 Co (1 at 2.43, 2 at 2.73 and 2 at 2.74 Å) [CoAs₄ tetrahedron, angles 101 to 118°]", "Co3": "5 Co (1 at 2.34, 2 at 2.59 and 2 at 2.73 Å) and 4 As (3 at 2.36 and 1 at 2.39 Å)", "As1": "6 Co (2 at 2.32 and 4 at 2.36 Å) and 3 Ca (2 at 3.20 and 1 at 3.39 Å)", "As2": "7 Co at 2.25 to 2.41 Å and 2 Ca at 3.07 Å"}, "shortest_distances_of_other_pairs_Å": {"Ca–Ca": 3.71}, "lowest_mixture_of_other_formulas": [{"formula": "Co", "share_of_atoms": 0.444}, {"formula": "CoAs2", "space_group": "P2_1/c", "share_of_atoms": 0.333, "formation_energy_eV_per_atom": -0.277, "structure_is_from": "the Materials Project"}, {"formula": "CaAs", "space_group": "P-62m", "share_of_atoms": 0.222, "formation_energy_eV_per_atom": -1.288, "structure_is_from": "the Materials Project"}], "energy_above_that_mixture_meV_per_atom": 69}, "structure": {"cell": {"a": 3.71, "b": 12.006, "c": 11.568}, "sites": [["Ca", "4c", 0, 0.1624, 0.25], ["Co", "4a", 0, 0, 0], ["Co", "8f", 0, 0.193, 0.5643], ["Co", "8f", 0, 0.4521, 0.1487], ["As", "4c", 0, 0.8797, 0.25], ["As", "8f", 0, 0.3795, 0.5433]], "relaxed_in": "r²SCAN", "before_relaxation": {"source": "a calculated one from the Alexandria database", "space_group": "Cmcm", "cell": {"a": 3.721, "b": 12.008, "c": 11.675}, "sites": [["Ca", "4c", 0, 0.1636, 0.25], ["Co", "4a", 0, 0, 0], ["Co", "8f", 0, 0.1936, 0.566], ["Co", "8f", 0, 0.4457, 0.1416], ["As", "4c", 0, 0.8914, 0.25], ["As", "8f", 0, 0.38, 0.5459]]}}, "notes_on_the_results": {"notes": ["Through its 7 As, Ca shares faces with 2 Ca, edges with 14 Co, and corners with 4 Ca and 18 Co. Through its 4 As, Co1 shares edges with 2 Ca and 8 Co, and corners with 4 Ca and 8 Co (Co–As–Co 128 to 135°). Through its 4 As, Co2 shares edges with 3 Ca and 5 Co, and corners with 3 Ca and 13 Co (Co–As–Co 101 to 143°). Through its 4 As, Co3 shares edges with 3 Ca and 6 Co, and corners with 4 Ca and 10 Co (Co–As–Co 104 to 143°).", "The formation energy is relative to fcc Ca, ferromagnetic fcc Co (lower in r²SCAN than its usual form) and black As (not its usual form).", "The relaxed crystal is itself among the listed phases, one from Alexandria."]}, "run_times": {"relaxation_and_ground_state": ["The learned potential PET-OMat, first guess at the structure, which DFT may not use (18 atoms): 13 s on 4 vCPUs (AMD EPYC).", "r²SCAN single point, 3 runs (18 atoms): from 40 s (192 k-points, light settings) to 65 s (48 k-points, spin-polarised) on 4 vCPUs (Intel Xeon), summing to 2.8 min.", "r²SCAN single point, 83 runs (spin-polarised): from 13 s (18 atoms, 192 k-points, light settings) to 3.4 min (36 atoms, 162 k-points) on 16 vCPUs, summing to 2.3 h.", "r²SCAN relaxation, 5 runs: from 32 s (18 atoms, 180 k-points, 8 steps) to 3.5 min (36 atoms, 90 k-points, spin-polarised, 6 steps) on 16 vCPUs (Intel Xeon), summing to 9.9 min.", "r²SCAN single point, 3 runs (18 atoms, 192 k-points, spin-polarised, light settings): 5.6 to 8.9 min each on 32 vCPUs, summing to 22 min.", "r²SCAN single point with band energies (36 atoms, 162 k-points, bands at 87 k-points, spin-polarised): 2.8 min on 16 vCPUs (AMD EPYC).", "Together these used 52 vCPU-hours."]}}